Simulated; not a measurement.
{"formula": "AgGaSiS4", "space_group": "I-4", "property": "point defect", "of": {"defect": "N on S's site"}, "method": {"name": "HSE06 supercell at one k-point, with the atoms held where r²SCAN left them after a search in PBEsol, and corrected for its size", "program": "VASP 6.6.1, with our DFT code for the band gap and the permittivities, and pydefect 0.10.1 for the correction", "known_error": "Only two deep acceptors' levels were checked, which were 0.06 and 0.13 eV deeper than measured; it binds localised holes less deeply than our study in r²SCAN, by up to 2 eV in the widest gaps."}, "notes": ["Charges from +3 to −1 were calculated, in a supercell of 56 atoms whose images lie 11.5 Å apart. There, at one mean-value k-point, away from Γ, VASP relaxed 17 defect structures with PBEsol, and then, with r²SCAN, the best at each charge that the defect held. A relaxation stops, often at its first step in the second functional, once it is predicted to gain under 4 meV more in the first or 8 meV in the second, and that gain is counted. One that runs out of steps may have up to 50 meV left. The size correction (after Kumagai and Oba) uses a static permittivity of 8.1 to 8.2 by axis.", "Only the nearest neighbours are listed, so longer bonds may be left out.", "The remaining notes are on the crystal's structure and ground state.", "r²SCAN puts Cu's and Ag's filled d levels too high, so such a compound's gap is typically 0.6 to 1.1 eV too narrow, and can close."], "caution": "Some of these results are doubtful; see the notes after them.", "structure": {"cell": {"a": 5.735, "c": 9.425}, "sites": [["Ag", "2a", 0, 0, 0], ["Ga", "2b", 0, 0, 0.5], ["Si", "2c", 0, 0.5, 0.25], ["S", "8g", 0.2093, 0.253, 0.3617]], "relaxed_in": "r²SCAN", "starting_structure": "a calculated one from the Alexandria database"}, "values": {"host_band_gap_eV": 3.56, "stable_charges": [0, -1], "further_charges_may_be_stable": true, "transition_levels": [{"charges": "0/-1", "above_valence_band_eV": 0.82, "below_conduction_band_eV": 2.73}]}, "ground_state": {"method": "r²SCAN", "program": "our DFT code", "energy_above_hull_meV_per_atom": 0, "magnetic_order": "none"}, "notes_on_the_results": {"notes": ["VASP then ran HSE06 on four of the defect's structures and on the perfect cell, with the atoms held. Those are the states that were stable in r²SCAN or might become so, and the hybrid hasn't tested any other charge. The valence-band top is the perfect cell's highest level, moved by r²SCAN's step from its k-point to the true top, and the gap of 3.6 eV is HSE06's by our DFT code.", "As the Fermi level rises through the gap, the defect's charge goes from 0 to −1. (0/−1) lies 0.82 eV above the valence-band top and 2.73 eV below the conduction-band bottom. No positive state was found to be stable in the gap (but no starting structure put a second hole into the first one's distortion).", "Counting from the valence-band top, the study from r²SCAN's energies, in the same gap, has (0/−1) at 0.95 eV. That study's energy at a charge of 0 isn't plain r²SCAN's, whose self-interaction tends to spread a carrier. The trapped hole's energy is taken from its orbital, as calculated in the same structure without that carrier.", "At a charge of −1, it has 1 Si at 1.66 Å, 1 Ga at 1.84 Å and 1 Ag at 2.23 Å, where S had 1 Si at 2.13 Å, 1 Ga at 2.29 Å and 1 Ag at 2.55 Å, and lies 0.4 Å off the site. At a charge of 0, with one unpaired electron and 64% of the atoms' spin on one N, it has 1 Si at 1.72 Å, 1 Ga at 1.92 Å and 1 Ag at 2.17 Å, where S had 1 Si at 2.13 Å, 1 Ga at 2.29 Å and 1 Ag at 2.55 Å, and lies 0.5 Å off the site.", "At a charge of +2, HSE06 leaves a force of 0.8 eV/Å, net of any in the perfect cell, on an atom of a localised state that misses being stable by 0.39 eV, so that state might gain up to some tenths of an eV by relaxing. With self-interaction taken out, the study in r²SCAN traps a hole 0.95 eV from the valence-band top, at a charge of 0. Methods can differ by half an eV or more on such a carrier, even on one structure.", "HSE06 often makes so wide a gap too narrow, by a few tenths of an eV or, in the widest, by over 2 eV, so levels may lie further from one edge or both than is given, and one just inside the true gap may be missed."]}, "run_times": {"this_property": ["Our DFT code, r²SCAN single point (7 atoms, 4×4×4 k-mesh): 6 s on 4 vCPUs (AMD EPYC).", "Our DFT code, HSE06 single point with band energies (7 atoms, 4×4×4 k-mesh, bands at 3 k-points): 27 s on 16 vCPUs (AMD EPYC).", "Our DFT code, r²SCAN single point with band energies (7 atoms, 5×5×5 k-mesh, bands at 4 k-points): 7 s on 4 vCPUs (AMD EPYC).", "Our DFT code, r²SCAN DFPT Γ-point phonons, permittivity and Born charges with their ground state (7 atoms, 4×4×4 k-mesh, further k-points of its own for the field's response): 15 s on 16 vCPUs (AMD EPYC).", "pydefect, finite-size charge corrections, 25 runs: 2 s each on 4 vCPUs (Intel Xeon), summing to 50 s.", "Its runs, timed or not, include those on the perfect crystal, and the semilocal search for the defect's structures."]}}